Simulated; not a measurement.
{"series": "Wet etching of Si(OSiH₃)₂(SiH₃)–H, with 3 further water molecules", "what_changes": "the etchant", "about": "These values are gathered from the members' own records, and the series may have further members that aren't given here. A pair of members is compared in the methods that have both. The methods disagree on it if two put it in opposite orders, each by more than any stated margin, and it's otherwise too close to tell if one is within that margin. Signs are counted likewise. A percentage is null where the mean size is within the margin. Agreement between methods doesn't show that they're right.", "quantities": [{"quantity": "the free-energy barrier at 25 °C, in kJ/mol, as the largest rise from the separate reactants, their complex or an intermediate", "methods_and_checks": ["Each cluster is a free molecule, whose name gives the bond that breaks after a dash, or as atoms 1 and 2 of its SMILES, and one step's rate isn't a film's etch rate. The functionals' values are def2-TZVPD single points by PySCF 2.15.1, in SMD water unless another continuum is named, on B3LYP-D4's structures, which a learned potential proposed, and with B3LYP-D4's vibrations. Any CCSD(T) is Psi4 1.11's DLPNO, with MP2's correction to the basis limit and ωB97M-V's solvation. The separate reactants are the cluster alone, and the etchant with its waters, each at 1 mol/L but for water, which is pure. Every method's barrier is along the path whose top is the lowest found by ωB97M-V, though it may start from a minimum beside that path, and every method's highest free energy is on that same path, which needn't be the lowest by the other methods. These calculations missed their check against measurements. ωB97M-V's barriers are 13 kJ/mol (17%) off on average for molecules in water, and order 49 of 53 clearly different pairs rightly, but its differences are about as far off as the measured ones are large. Against films' etch rates it's 27 kJ/mol (30%) off for Si, Ge and their compounds, and 44 (54%) too low for metals' oxides. It orders only 24 of 35 clear pairs of films rightly, and wrongly makes nitride faster than silica in dilute HF, and Ge slower than Si in H₂O₂.", {"for": ["OH⁻", "H₃O⁺ (hydrolysis)", "water, helped by H₃PO₄", "water, helped by NH₃", "OH⁻ with N(CH₃)₄⁺"], "about": "Water's own path also runs in such a bath, so a barrier above water's doesn't mean that this etchant slows the step."}, {"for": ["H₃O⁺ (hydrolysis)"], "about": "H₃O⁺ has to stay beside the bond, and one of its own few waters attacks, so its barrier is probably higher than in a bath. "}, {"for": ["HF with H₃O⁺", "F⁻ with NH₄⁺", "HF₂⁻ with NH₄⁺", "OH⁻ with N(CH₃)₄⁺", "H₂O₂ with HF, as an oxidant", "H₂O₂ with F⁻, as an oxidant", "H₂O₂ with NH₃, as an oxidant", "H₂O₂ with HCl, as an oxidant", "peracetic acid with HF, as an oxidant", "H₂SO₅, as an oxidant"], "about": "The etchant's parts start together, and the cost of bringing them together from a dilute bath is left out."}, {"for": ["H₂O₂, as an oxidant", "HO₂⁻, as an oxidant", "peracetic acid, as an oxidant", "H₂O₂ with HF, as an oxidant", "H₂O₂ with F⁻, as an oxidant", "H₂O₂ with NH₃, as an oxidant", "H₂O₂ with HCl, as an oxidant", "peracetic acid with HF, as an oxidant", "H₂SO₅, as an oxidant"], "about": "In our oxidations by peroxides, ωB97M-V is on average 14 kJ/mol (about 12% of the barrier) above CCSD(T) at 100 highest saddles whose O–O is over 1.7 Å, by up to 49, but on average level with it at 292 shorter ones. So a barrier with a long O–O is probably too high, and its choice between two mechanisms with unlike O–O lengths is unreliable."}, {"for": ["H₂O₂, as an oxidant", "HO₂⁻, as an oxidant", "peracetic acid, as an oxidant", "H₂O₂ with HF, as an oxidant", "H₂O₂ with F⁻, as an oxidant", "H₂O₂ with NH₃, as an oxidant", "H₂O₂ with HCl, as an oxidant", "peracetic acid with HF, as an oxidant", "H₂SO₅, as an oxidant", "ClO⁻, as an oxidant"], "about": "The products' complex is the lowest oxidised form that was found, which may lie further steps beyond the last saddle."}, {"for": ["ClO⁻, as an oxidant"], "about": "The search sought only the transfer of the oxidant's O, and not of its Cl, which may be much faster."}], "members": [{"member": "water", "note": "Associative.", "ωB97M-V": 95.6, "PBE0-D3(BJ)": 86.7, "r²SCAN-D4": 73.0, "LC-ωPBE-D3(BJ)": 95.3, "ωB97M-V in C-PCM": 105.2}, {"member": "OH⁻", "note": "Associative.", "ωB97M-V": 37.0, "PBE0-D3(BJ)": 41.6, "r²SCAN-D4": 34.3, "LC-ωPBE-D3(BJ)": 43.1, "ωB97M-V in C-PCM": 42.7}, {"member": "H₃O⁺ (hydrolysis)", "note": "Direct.", "PBE0-D3(BJ)": 115.3, "r²SCAN-D4": 105.0, "LC-ωPBE-D3(BJ)": 121.9, "ωB97M-V in C-PCM": 127.5}, {"member": "HF", "note": "Associative.", "ωB97M-V": 77.3, "PBE0-D3(BJ)": 73.1, "r²SCAN-D4": 55.4, "LC-ωPBE-D3(BJ)": 83.3}, {"member": "F⁻", "note": "Associative.", "ωB97M-V": 71.4, "PBE0-D3(BJ)": 65.1, "r²SCAN-D4": 52.4, "LC-ωPBE-D3(BJ)": 77.0, "CCSD(T)": 83.2, "ωB97M-V in C-PCM": 73.3}, {"member": "HF₂⁻", "note": "Associative.", "ωB97M-V": 68.1, "PBE0-D3(BJ)": 67.3, "r²SCAN-D4": 55.3, "LC-ωPBE-D3(BJ)": 74.9, "ωB97M-V in C-PCM": 67.2}, {"member": "HF with H₃O⁺", "note": "Associative. Its zero leaves out the coming together of HF and H₃O⁺ from a dilute bath, whose free energy is +21 kJ/mol by ωB97M-V at 1 mol/L, from three waters round each.", "ωB97M-V": 83.4, "PBE0-D3(BJ)": 81.5, "r²SCAN-D4": 67.4, "LC-ωPBE-D3(BJ)": 90.7, "ωB97M-V in C-PCM": 95.7}, {"member": "F⁻ with NH₄⁺", "note": "Associative. Its zero leaves out the coming together of F⁻ and NH₄⁺ from a dilute bath, whose free energy is −6 kJ/mol by ωB97M-V at 1 mol/L, from three waters round each.", "ωB97M-V": 74.9, "PBE0-D3(BJ)": 67.4, "r²SCAN-D4": 58.4, "LC-ωPBE-D3(BJ)": 80.3, "ωB97M-V in C-PCM": 71.0}, {"member": "HF₂⁻ with NH₄⁺", "note": "Associative. Its zero leaves out the coming together of HF₂⁻ and NH₄⁺ from a dilute bath, whose free energy is +11 kJ/mol by ωB97M-V at 1 mol/L, from three waters round each.", "ωB97M-V": 62.3, "PBE0-D3(BJ)": 59.9, "r²SCAN-D4": 47.2, "LC-ωPBE-D3(BJ)": 66.4, "ωB97M-V in C-PCM": 69.0}, {"member": "water, helped by H₃PO₄", "note": "Associative.", "ωB97M-V": 103.0, "PBE0-D3(BJ)": 91.6, "r²SCAN-D4": 79.2, "LC-ωPBE-D3(BJ)": 101.0, "ωB97M-V in C-PCM": 106.8}, {"member": "water, helped by NH₃", "note": "Associative.", "ωB97M-V": 64.0, "PBE0-D3(BJ)": 54.4, "r²SCAN-D4": 41.9, "LC-ωPBE-D3(BJ)": 63.1, "ωB97M-V in C-PCM": 69.7}, {"member": "OH⁻ with N(CH₃)₄⁺", "note": "Associative. Its zero leaves out the coming together of C₄H₁₂N⁺ and OH⁻ from a dilute bath, whose free energy is +6 kJ/mol by ωB97M-V at 1 mol/L, from three waters round each.", "ωB97M-V": 32.3, "PBE0-D3(BJ)": 35.0, "r²SCAN-D4": 30.5, "LC-ωPBE-D3(BJ)": 34.2, "ωB97M-V in C-PCM": 30.7}, {"member": "NH₂O⁻", "note": "Associative.", "ωB97M-V": 51.9, "PBE0-D3(BJ)": 47.1, "r²SCAN-D4": 40.6, "LC-ωPBE-D3(BJ)": 49.2, "ωB97M-V in C-PCM": 52.4}, {"member": "H₂O₂, as an oxidant", "note": "Oxidation in several steps.", "ωB97M-V": 117.3, "PBE0-D3(BJ)": 93.6, "r²SCAN-D4": 60.6, "LC-ωPBE-D3(BJ)": 132.3, "ωB97M-V in C-PCM": 122.3}, {"member": "HO₂⁻, as an oxidant", "note": "Oxidation in several steps.", "ωB97M-V": 61.8, "PBE0-D3(BJ)": 50.2, "r²SCAN-D4": 31.7, "LC-ωPBE-D3(BJ)": 88.4, "ωB97M-V in C-PCM": 61.0}, {"member": "peracetic acid, as an oxidant", "note": "Oxidation in several steps.", "ωB97M-V": 101.5, "PBE0-D3(BJ)": 85.9, "r²SCAN-D4": 56.0, "LC-ωPBE-D3(BJ)": 114.5, "ωB97M-V in C-PCM": 114.3}, {"member": "H₂O₂ with HF, as an oxidant", "note": "Oxidation in several steps. Its zero leaves out the coming together of HF and H₂O₂ from a dilute bath, whose free energy is +10 kJ/mol by ωB97M-V at 1 mol/L, from three waters round each.", "ωB97M-V": 130.0, "PBE0-D3(BJ)": 111.7, "r²SCAN-D4": 77.2, "LC-ωPBE-D3(BJ)": 144.9, "ωB97M-V in C-PCM": 136.0}, {"member": "H₂O₂ with F⁻, as an oxidant", "note": "Oxidation in several steps. Its zero leaves out the coming together of F⁻ and H₂O₂ from a dilute bath, whose free energy is −6 kJ/mol by ωB97M-V at 1 mol/L, from three waters round each.", "ωB97M-V": 106.1, "PBE0-D3(BJ)": 90.9, "r²SCAN-D4": 56.2, "LC-ωPBE-D3(BJ)": 128.3, "ωB97M-V in C-PCM": 95.4}, {"member": "H₂O₂ with NH₃, as an oxidant", "note": "Oxidation in several steps. Its zero leaves out the coming together of NH₃ and H₂O₂ from a dilute bath, whose free energy is +3 kJ/mol by ωB97M-V at 1 mol/L, from three waters round each.", "ωB97M-V": 82.8, "PBE0-D3(BJ)": 61.4, "r²SCAN-D4": 31.8, "LC-ωPBE-D3(BJ)": 102.0, "ωB97M-V in C-PCM": 89.4}, {"member": "H₂O₂ with HCl, as an oxidant", "note": "Oxidation in one step. Its zero leaves out the coming together of Cl⁻, H₃O⁺ and H₂O₂ from a dilute bath, whose free energy is +42 kJ/mol by ωB97M-V at 1 mol/L, from three waters round each. Its record lists a doubt.", "ωB97M-V": 126.1, "PBE0-D3(BJ)": 116.0, "LC-ωPBE-D3(BJ)": 144.8, "ωB97M-V in C-PCM": 132.8}, {"member": "peracetic acid with HF, as an oxidant", "note": "Oxidation in several steps. Its zero leaves out the coming together of C₂H₄O₃ and HF from a dilute bath, whose free energy is +7 kJ/mol by ωB97M-V at 1 mol/L, from three waters round each.", "ωB97M-V": 105.0, "PBE0-D3(BJ)": 87.6, "r²SCAN-D4": 57.9, "LC-ωPBE-D3(BJ)": 116.6, "ωB97M-V in C-PCM": 112.6}, {"member": "H₂SO₅, as an oxidant", "note": "Oxidation in several steps. Its zero leaves out the coming together of HSO₅⁻ and H₃O⁺ from a dilute bath, whose free energy is +20 kJ/mol by ωB97M-V at 1 mol/L, from three waters round each. Its record lists a doubt.", "ωB97M-V": 120.2, "PBE0-D3(BJ)": 101.6, "LC-ωPBE-D3(BJ)": 129.1, "ωB97M-V in C-PCM": 129.6}, {"member": "ClO⁻, as an oxidant", "note": "Oxidation in several steps.", "ωB97M-V": 67.1, "PBE0-D3(BJ)": 57.0, "r²SCAN-D4": 33.8, "LC-ωPBE-D3(BJ)": 86.8, "ωB97M-V in C-PCM": 65.5}]}, {"quantity": "the path's highest free energy above the separate reactants at 25 °C, in kJ/mol", "methods_and_checks": ["Each cluster is a free molecule, whose name gives the bond that breaks after a dash, or as atoms 1 and 2 of its SMILES, and one step's rate isn't a film's etch rate. The functionals' values are def2-TZVPD single points by PySCF 2.15.1, in SMD water unless another continuum is named, on B3LYP-D4's structures, which a learned potential proposed, and with B3LYP-D4's vibrations. Any CCSD(T) is Psi4 1.11's DLPNO, with MP2's correction to the basis limit and ωB97M-V's solvation. The separate reactants are the cluster alone, and the etchant with its waters, each at 1 mol/L but for water, which is pure. Every method's barrier is along the path whose top is the lowest found by ωB97M-V, though it may start from a minimum beside that path, and every method's highest free energy is on that same path, which needn't be the lowest by the other methods. These calculations missed their check against measurements. ωB97M-V's barriers are 13 kJ/mol (17%) off on average for molecules in water, and order 49 of 53 clearly different pairs rightly, but its differences are about as far off as the measured ones are large. Against films' etch rates it's 27 kJ/mol (30%) off for Si, Ge and their compounds, and 44 (54%) too low for metals' oxides. It orders only 24 of 35 clear pairs of films rightly, and wrongly makes nitride faster than silica in dilute HF, and Ge slower than Si in H₂O₂.", {"for": ["OH⁻", "H₃O⁺ (hydrolysis)", "water, helped by H₃PO₄", "water, helped by NH₃", "OH⁻ with N(CH₃)₄⁺"], "about": "Water's own path also runs in such a bath, so a barrier above water's doesn't mean that this etchant slows the step."}, {"for": ["H₃O⁺ (hydrolysis)"], "about": "H₃O⁺ has to stay beside the bond, and one of its own few waters attacks, so its barrier is probably higher than in a bath. "}, {"for": ["HF with H₃O⁺", "F⁻ with NH₄⁺", "HF₂⁻ with NH₄⁺", "OH⁻ with N(CH₃)₄⁺", "H₂O₂ with HF, as an oxidant", "H₂O₂ with F⁻, as an oxidant", "H₂O₂ with NH₃, as an oxidant", "H₂O₂ with HCl, as an oxidant", "peracetic acid with HF, as an oxidant", "H₂SO₅, as an oxidant"], "about": "The etchant's parts start together, and the cost of bringing them together from a dilute bath is left out."}, {"for": ["H₂O₂, as an oxidant", "HO₂⁻, as an oxidant", "peracetic acid, as an oxidant", "H₂O₂ with HF, as an oxidant", "H₂O₂ with F⁻, as an oxidant", "H₂O₂ with NH₃, as an oxidant", "H₂O₂ with HCl, as an oxidant", "peracetic acid with HF, as an oxidant", "H₂SO₅, as an oxidant"], "about": "In our oxidations by peroxides, ωB97M-V is on average 14 kJ/mol (about 12% of the barrier) above CCSD(T) at 100 highest saddles whose O–O is over 1.7 Å, by up to 49, but on average level with it at 292 shorter ones. So a barrier with a long O–O is probably too high, and its choice between two mechanisms with unlike O–O lengths is unreliable."}, {"for": ["H₂O₂, as an oxidant", "HO₂⁻, as an oxidant", "peracetic acid, as an oxidant", "H₂O₂ with HF, as an oxidant", "H₂O₂ with F⁻, as an oxidant", "H₂O₂ with NH₃, as an oxidant", "H₂O₂ with HCl, as an oxidant", "peracetic acid with HF, as an oxidant", "H₂SO₅, as an oxidant", "ClO⁻, as an oxidant"], "about": "The products' complex is the lowest oxidised form that was found, which may lie further steps beyond the last saddle."}, {"for": ["ClO⁻, as an oxidant"], "about": "The search sought only the transfer of the oxidant's O, and not of its Cl, which may be much faster."}], "members": [{"member": "water", "ωB97M-V": 95.6, "PBE0-D3(BJ)": 86.7, "r²SCAN-D4": 73.0, "LC-ωPBE-D3(BJ)": 95.3, "ωB97M-V in C-PCM": 105.2}, {"member": "OH⁻", "ωB97M-V": 37.0, "PBE0-D3(BJ)": 41.6, "r²SCAN-D4": 34.3, "LC-ωPBE-D3(BJ)": 43.1, "ωB97M-V in C-PCM": 42.7}, {"member": "H₃O⁺ (hydrolysis)", "PBE0-D3(BJ)": 115.3, "r²SCAN-D4": 105.0, "LC-ωPBE-D3(BJ)": 121.9, "ωB97M-V in C-PCM": 127.5}, {"member": "HF", "ωB97M-V": 77.3, "PBE0-D3(BJ)": 73.1, "r²SCAN-D4": 55.4, "LC-ωPBE-D3(BJ)": 83.3}, {"member": "F⁻", "ωB97M-V": 71.4, "PBE0-D3(BJ)": 65.1, "r²SCAN-D4": 52.4, "LC-ωPBE-D3(BJ)": 77.0, "CCSD(T)": 83.2, "ωB97M-V in C-PCM": 73.3}, {"member": "HF₂⁻", "ωB97M-V": 68.1, "PBE0-D3(BJ)": 67.3, "r²SCAN-D4": 55.3, "LC-ωPBE-D3(BJ)": 74.9, "ωB97M-V in C-PCM": 67.2}, {"member": "HF with H₃O⁺", "ωB97M-V": 83.4, "PBE0-D3(BJ)": 81.5, "r²SCAN-D4": 67.4, "LC-ωPBE-D3(BJ)": 90.7, "ωB97M-V in C-PCM": 95.7}, {"member": "F⁻ with NH₄⁺", "ωB97M-V": 74.9, "PBE0-D3(BJ)": 67.4, "r²SCAN-D4": 58.4, "LC-ωPBE-D3(BJ)": 80.3, "ωB97M-V in C-PCM": 71.0}, {"member": "HF₂⁻ with NH₄⁺", "ωB97M-V": 62.3, "PBE0-D3(BJ)": 59.9, "r²SCAN-D4": 47.2, "LC-ωPBE-D3(BJ)": 66.4, "ωB97M-V in C-PCM": 69.0}, {"member": "water, helped by H₃PO₄", "ωB97M-V": 103.0, "PBE0-D3(BJ)": 91.6, "r²SCAN-D4": 79.2, "LC-ωPBE-D3(BJ)": 101.0, "ωB97M-V in C-PCM": 106.8}, {"member": "water, helped by NH₃", "ωB97M-V": 64.0, "PBE0-D3(BJ)": 54.4, "r²SCAN-D4": 41.9, "LC-ωPBE-D3(BJ)": 63.1, "ωB97M-V in C-PCM": 69.7}, {"member": "OH⁻ with N(CH₃)₄⁺", "ωB97M-V": 32.3, "PBE0-D3(BJ)": 35.0, "r²SCAN-D4": 30.5, "LC-ωPBE-D3(BJ)": 34.2, "ωB97M-V in C-PCM": 27.0}, {"member": "NH₂O⁻", "ωB97M-V": 37.6, "PBE0-D3(BJ)": 41.0, "r²SCAN-D4": 34.3, "LC-ωPBE-D3(BJ)": 44.3}, {"member": "H₂O₂, as an oxidant", "ωB97M-V": 117.3, "PBE0-D3(BJ)": 93.6, "r²SCAN-D4": 60.6, "LC-ωPBE-D3(BJ)": 132.3, "ωB97M-V in C-PCM": 122.3}, {"member": "HO₂⁻, as an oxidant", "ωB97M-V": 61.8, "PBE0-D3(BJ)": 50.2, "r²SCAN-D4": 31.7, "LC-ωPBE-D3(BJ)": 88.4, "ωB97M-V in C-PCM": 57.2}, {"member": "peracetic acid, as an oxidant", "ωB97M-V": 101.5, "PBE0-D3(BJ)": 85.9, "r²SCAN-D4": 56.0, "LC-ωPBE-D3(BJ)": 114.5, "ωB97M-V in C-PCM": 114.3}, {"member": "H₂O₂ with HF, as an oxidant", "ωB97M-V": 130.0, "PBE0-D3(BJ)": 111.7, "r²SCAN-D4": 77.2, "LC-ωPBE-D3(BJ)": 144.9, "ωB97M-V in C-PCM": 136.0}, {"member": "H₂O₂ with F⁻, as an oxidant", "ωB97M-V": 106.1, "PBE0-D3(BJ)": 90.9, "r²SCAN-D4": 56.2, "LC-ωPBE-D3(BJ)": 128.3, "ωB97M-V in C-PCM": 95.4}, {"member": "H₂O₂ with NH₃, as an oxidant", "ωB97M-V": 82.8, "PBE0-D3(BJ)": 61.4, "r²SCAN-D4": 31.8, "LC-ωPBE-D3(BJ)": 102.0, "ωB97M-V in C-PCM": 89.4}, {"member": "H₂O₂ with HCl, as an oxidant", "ωB97M-V": 126.1, "PBE0-D3(BJ)": 116.0, "LC-ωPBE-D3(BJ)": 144.8, "ωB97M-V in C-PCM": 132.8}, {"member": "peracetic acid with HF, as an oxidant", "ωB97M-V": 105.0, "PBE0-D3(BJ)": 87.6, "r²SCAN-D4": 57.9, "LC-ωPBE-D3(BJ)": 116.6, "ωB97M-V in C-PCM": 112.6}, {"member": "H₂SO₅, as an oxidant", "ωB97M-V": 120.2, "PBE0-D3(BJ)": 101.6, "LC-ωPBE-D3(BJ)": 129.1, "ωB97M-V in C-PCM": 129.6}, {"member": "ClO⁻, as an oxidant", "ωB97M-V": 67.1, "PBE0-D3(BJ)": 57.0, "r²SCAN-D4": 33.8, "LC-ωPBE-D3(BJ)": 86.8, "ωB97M-V in C-PCM": 65.5}]}, {"quantity": "the free energy of the whole reaction with the neutral reagent, between separate molecules with no explicit water at 25 °C, in kJ/mol", "methods_and_checks": ["Each cluster is a free molecule, whose name gives the bond that breaks after a dash, or as atoms 1 and 2 of its SMILES, and one step's rate isn't a film's etch rate. The functionals' values are def2-TZVPD single points by PySCF 2.15.1, in SMD water unless another continuum is named, on B3LYP-D4's structures, which a learned potential proposed, and with B3LYP-D4's vibrations. Any CCSD(T) is Psi4 1.11's DLPNO, with MP2's correction to the basis limit and ωB97M-V's solvation. The separate reactants are the cluster alone, and the etchant with its waters, each at 1 mol/L but for water, which is pure.", "Against eight measured equilibria, ωB97M-V's net reactions are 28 kJ/mol (109%) too favourable for the four in which HF replaces a borate's OH, and 6 (47%) off on average for the rest.", {"for": ["HF"], "about": "Against the NBS tables (Wagman et al., J. Phys. Chem. Ref. Data 11, Suppl. 2, 1982), ωB97M-V in SMD hydrates a lone HF 14 kJ/mol (43%) too weakly, and a water 4 kJ/mol (16%) too strongly, which by itself makes the side with HF too high."}], "members": [{"member": "water", "ωB97M-V": -91.7, "PBE0-D3(BJ)": -83.7, "r²SCAN-D4": -97.6, "LC-ωPBE-D3(BJ)": -86.9, "CCSD(T)": -90.1, "ωB97M-V in C-PCM": -98.9}, {"member": "HF", "ωB97M-V": -127.2, "PBE0-D3(BJ)": -116.8, "r²SCAN-D4": -133.7, "LC-ωPBE-D3(BJ)": -121.0, "CCSD(T)": -125.7, "ωB97M-V in C-PCM": -131.8}, {"member": "H₂O₂, as an oxidant", "ωB97M-V": -449.2, "PBE0-D3(BJ)": -441.9, "r²SCAN-D4": -446.8, "LC-ωPBE-D3(BJ)": -449.0, "CCSD(T)": -460.5, "ωB97M-V in C-PCM": -446.5}, {"member": "peracetic acid, as an oxidant", "ωB97M-V": -452.6, "PBE0-D3(BJ)": -442.9, "r²SCAN-D4": -440.7, "LC-ωPBE-D3(BJ)": -453.3, "CCSD(T)": -461.1, "ωB97M-V in C-PCM": -447.9}, {"member": "H₂SO₅, as an oxidant", "ωB97M-V": -471.4, "PBE0-D3(BJ)": -464.0, "r²SCAN-D4": -461.4, "LC-ωPBE-D3(BJ)": -474.7, "CCSD(T)": -480.3, "ωB97M-V in C-PCM": -467.7}], "agreement": {"margin": 4.0, "all methods": {"on_each_member's_sign": {"agree": 5, "disagree": 0}, "on_each_pair's_order": {"agree": 9, "disagree": 1}}, "PBE0-D3(BJ) against ωB97M-V": {"on_each_member's_sign": {"agree": 5, "disagree": 0}, "on_each_pair's_order": {"agree": 9, "disagree": 0, "too_close_to_tell": 1}, "mean_difference": 8.56, "mean_absolute_difference_as_percent_of_the_mean_size": 2.7, "mean_absolute_difference_in_changes_between_members_as_percent_of_their_mean_size": 0.8}, "r²SCAN-D4 against ωB97M-V": {"on_each_member's_sign": {"agree": 5, "disagree": 0}, "on_each_pair's_order": {"agree": 9, "disagree": 0, "too_close_to_tell": 1}, "mean_difference": 2.38, "mean_absolute_difference_as_percent_of_the_mean_size": 2.3, "mean_absolute_difference_in_changes_between_members_as_percent_of_their_mean_size": 4.9}, "LC-ωPBE-D3(BJ) against ωB97M-V": {"on_each_member's_sign": {"agree": 5, "disagree": 0}, "on_each_pair's_order": {"agree": 9, "disagree": 0, "too_close_to_tell": 1}, "mean_difference": 1.44, "mean_absolute_difference_as_percent_of_the_mean_size": 1.0, "mean_absolute_difference_in_changes_between_members_as_percent_of_their_mean_size": 2.3}, "CCSD(T) against ωB97M-V": {"on_each_member's_sign": {"agree": 5, "disagree": 0}, "on_each_pair's_order": {"agree": 9, "disagree": 0, "too_close_to_tell": 1}, "mean_difference": -5.12, "mean_absolute_difference_as_percent_of_the_mean_size": 2.0, "mean_absolute_difference_in_changes_between_members_as_percent_of_their_mean_size": 3.3}, "ωB97M-V in C-PCM against ωB97M-V": {"on_each_member's_sign": {"agree": 5, "disagree": 0}, "on_each_pair's_order": {"agree": 9, "disagree": 0, "too_close_to_tell": 1}, "mean_difference": -0.14, "mean_absolute_difference_as_percent_of_the_mean_size": 1.4, "mean_absolute_difference_in_changes_between_members_as_percent_of_their_mean_size": 3.0}}}]}